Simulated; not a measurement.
{"formula": "Zr2Pt2Zn15", "space_group": "R-3m", "property": "orbital make-up of the electronic states", "method": {"name": "r²SCAN, with Löwdin's projections of the states", "program": "our DFT code", "known_error": "In our tests on 61 crystals, our DFT code and VASP agreed within 0.05 eV on a centre and 1 point on a share nine times in ten, but another choice of orbitals often changes a share by 10 to 60% of itself, and typically moves a centre by 0.1 eV, or by 0.3 for an early metal's d and 0.7 for a metal's p."}, "notes": ["Our DFT code projects the states on free atoms' orbitals, made orthogonal by Löwdin's method, and our own script averages over energy, so counts and shares are approximate.", "A shell's centre is the mean energy of the middle 80% of its filled states, over all its element's atoms, and its marks are the means around their 10% and 90% points. Its count includes its share of the bonds, so a formally empty shell has one too.", "In our tests against measurement (in arXiv:1505.05245 and arXiv:2007.11150), r²SCAN put the d states of Zn and Cd 1.6 to 3.2 eV too high.", "Energies are from the Fermi level, and states are counted down to −12 eV, or −17 for Zr 4d and Zn 3d. A shell may have gaps between its marks, so its centre is a mean and needn't be a level. Weight in a distant band can pull a mark far out, and the centre too.", "Densities of states are of both spins, and are converged to about 5%, except beside narrow peaks and in dips. Those at the Fermi level are averaged over about 0.1 eV, so beside a steep edge they take in its tail.", "These states are calculated without spin–orbit coupling, which would split Pt 5d."], "caution": "Some of these results are doubtful; see the notes after them.", "structure": {"cell": {"a": 8.728, "c": 12.8}, "sites": [["Zr", "6c", 0, 0, 0.3386], ["Pt", "6c", 0, 0, 0.1149], ["Zn", "9d", 0.5, 0, 0.5], ["Zn", "18f", 0.2912, 0, 0], ["Zn", "18h", 0.161, 0.839, 0.4828]], "relaxed_in": "r²SCAN", "starting_structure": "a calculated one from the Alexandria database"}, "values": {"filled_shells": {"Zr 4d": {"electrons_per_atom": 3.7, "centre_eV": -1.85, "lower_mark_eV": -5.8, "upper_mark_eV": -0.2}, "Pt 5d": {"electrons_per_atom": 9.3, "centre_eV": -3.38, "lower_mark_eV": -5.7, "upper_mark_eV": -1.7}, "Zn 3d": {"electrons_per_atom": 10.0, "centre_eV": -7.72, "lower_mark_eV": -8.5, "upper_mark_eV": -7.1}}, "states_at_the_fermi_level_per_eV_per_atom": 0.3, "mean_states_per_eV_per_atom_in_ranges_from_the_fermi_level": {"−1.5 to 0 eV": 0.4, "−0.3 to 0 eV": 0.42, "0 to 0.3 eV": 0.22, "0 to 1.5 eV": 0.26}, "shares_at_the_fermi_level_percent": {"Zr 4d": 38, "Pt 5d": 8, "Zn 3d": 2, "the rest": 51}, "states_at_the_fermi_level_per_eV_per_atom_of_its_element": {"Zr 4d": 1.08, "Pt 5d": 0.23, "Zn 3d": 0.008}}, "ground_state": {"method": "r²SCAN", "program": "our DFT code", "energy_above_hull_meV_per_atom": 38, "magnetic_order": "none"}, "notes_on_the_results": {"notes": ["Within 1.5 eV of the Fermi level the density of states, per eV and atom and averaged over about 0.1 eV, is highest (0.44) at −0.30 eV. Within 1.5 eV of the Fermi level it is lowest (0.21) at +0.10 eV.", "The rest of the states lies in shells that aren't named, such as most elements' outer s, or in no orbital, as between the atoms. At the Fermi level it is so large that the named shells are a poor description. Most metals' empty p shells aren't projected on, so their neighbours' counts and shares take in part of that weight."]}, "run_times": {"this_property": ["Our DFT code, r²SCAN single point with density of states (19 atoms, 6×6×6 k-mesh, 10×10×10 k-mesh for the density of states): 56 s on 16 vCPUs (Intel Xeon)."]}}